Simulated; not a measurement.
{"formula": "Sr2Np2N5", "space_group": "Ima2", "property": "altermagnetism and spin splitting", "method": {"name": "r²SCAN", "program": "dft", "known_error": "Its classing of a given order agreed with a second analysis for all 137 antiferromagnets in our tests, so it is as sure as the calculated order and structure."}, "notes": ["These values belong to the calculated collinear order, which may well not be the real one, and another order would have others.", "The values leave out spin–orbit coupling.", "The remaining notes are on the crystal's structure and ground state.", "A partly filled 5f shell has several states in r²SCAN, and a calculation can end in one that is up to 0.1 eV per atom above the lowest, with another gap and another ranking of the magnetic orders.", "The moments on neptunium are the spins alone, without the orbital moment, which opposes the spin and is usually as large or larger. The real moments on neptunium, and their order, may be quite different, or they may vanish.", "r²SCAN puts the filled 5f levels of neptunium too high and the empty ones too low, so the real gap may be much wider than r²SCAN's.", "With spin–orbit coupling a gap in r²SCAN is usually too narrow, so it needn't be nearer the real one than the gap without.", "r²SCAN can choose the wrong magnetic order, or give one to a crystal that really has none."], "caution": "The crystal's structure or ground state is in some doubt; see the notes after the results.", "values": {"is_altermagnet": false, "largest_spin_moment_within_a_sphere_μB": 1.71, "best_other_order_less_best_altermagnet_meV_per_magnetic_atom": -13}, "structure": {"cell": {"a": 17.277, "b": 5.894, "c": 5.866}, "sites": [["Sr", "8c", 0.1117, 0.0005, 0], ["Np", "4a", 0, 0, 0.495], ["Np", "4b", 0.25, 0.0375, 0.4809], ["N", "4b", 0.25, 0.1119, 0.1087], ["N", "8c", 0.0011, 0.249, 0.2441], ["N", "8c", 0.1339, 0.5043, 0.9909]], "relaxed_in": "r²SCAN", "starting_structure": "a calculated one from the Alexandria database"}, "ground_state": {"method": "r²SCAN", "program": "dft", "energy_above_hull_meV_per_atom": 0, "magnetic_order": "antiferromagnetic"}, "notes_on_the_results": {"notes": ["In the calculated order, spins are opposed in all of the Np2–Np2 pairs at 3.86 Å and in all of the Np1–Np1 pairs at 4.16 Å. An element's sites are numbered as they come in the structure. The real crystal's pattern can be another.", "It isn't an altermagnet, since a translation takes one spin's atoms to the other's, which makes the two spins' bands the same at every k-point. Of the orders that were searched, the best altermagnet lies 13 meV per Np higher. That compares the best order of each sort on the structure and k-points of the search's rougher runs, and so leaves out what each gains by relaxing.", "The remaining notes are on the crystal's structure and ground state.", "The ground state's band edges weren't searched for again with spin–orbit coupling, so its gap with that may be too wide."]}}